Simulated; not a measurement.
{"formula": "Ba3NiO5", "space_group": "I4/mcm", "property": "Bader charges", "method": {"name": "r²SCAN+U (U = 2.4 eV on Ni), with Bader's analysis of the density", "program": "our DFT code", "known_error": "In our tests on over 100 crystals, our DFT code's and VASP's mean charges of an element differed by 0.01 e in the median, and by about 0.3 e at most, in perchlorates, where our DFT code's match a calculation with all the electrons."}, "notes": ["Sites are numbered by element in the order of the structure's list, and are given only where an element's atoms differ by 0.05 e or more.", "A Bader charge is not an oxidation state: in a salt it's usually smaller, and in an alloy it also counts how the atoms share the space.", "Our own script averages the atoms' charges, and gives any maximum of the density on a bond between two like atoms of a non-metal or metalloid to those atoms.", "Electrons between the atoms, as in an electride, count as an atom's unless the density has a maximum there.", "The remaining notes are on the crystal's structure and ground state.", "r²SCAN+U can choose the wrong magnetic order, or give one to a crystal that really has none."], "caution": "The crystal's structure or ground state is in some doubt; see the notes after the results.", "values": {"mean_charges_e": {"Ba": 1.56, "Ni": 1.42, "O": -1.22}, "charges_of_unlike_sites_e": {"Ba1": 1.6, "Ba2": 1.54, "O1": -1.29, "O2": -1.2}, "mean_basin_volumes_Å3": {"Ba": 22.9, "Ni": 9.2, "O": 15.0}}, "structure": {"cell": {"a": 7.257, "c": 11.617}, "sites": [["Ba", "4a", 0, 0, 0.25], ["Ba", "8h", 0.1741, 0.6741, 0], ["Ni", "4b", 0, 0.5, 0.25], ["O", "4c", 0, 0, 0], ["O", "16l", 0.1395, 0.6395, 0.3463]], "relaxed_in": "r²SCAN+U (U = 2.4 eV on Ni)", "starting_structure": "a calculated one from the Alexandria database"}, "ground_state": {"method": "r²SCAN+U", "program": "our DFT code", "energy_above_hull_meV_per_atom": 68, "magnetic_order": "ferromagnetic"}, "notes_on_the_results": {"notes": ["The remaining notes are on the crystal's structure and ground state.", "A distortion to a lower symmetry strains the crystal by up to 0.6% and shifts atoms by up to 0.01 Å, which is averaged out in the structure that is given.", "The crystal comes out as a metal with its U, which suits insulators: a U favours moments, and an order of charges or orbitals that would open a gap can be missed."]}, "run_times": {"this_property": ["Our DFT code, r²SCAN+U single point with Bader charges (18 atoms, 7×7×7 k-mesh, spin-polarised): 79 s on 16 vCPUs (AMD EPYC)."]}}